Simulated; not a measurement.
{"formula": "CrZn3", "space_group": "I4/mmm", "property": "electric field gradients and quadrupole couplings", "method": {"name": "r²SCAN", "program": "dft", "known_error": "In our tests on 74 crystals, none a known magnet or with a U, 83 quadrupole couplings lay typically 10% from the measured ones, but small ones can be far off, and in four salts with nearly degenerate d orbitals Fe's Mössbauer splittings were mostly 1.6 to 3 times too large."}, "notes": ["The gradients are for atoms at rest. Vzz is the tensor's principal value of largest size. A coupling is the size of eQVzz/h, for the isotope's tabulated quadrupole moment Q (Stone, IAEA, INDC(NDS)-0833, 2021). A site's number counts its element's sites in the structure's order.", "The gradients are those of the magnetic state, whose order, uneven filling of the orbitals or slight distortion can give a site a gradient or an asymmetry that the structure's symmetry forbids. Where it makes a site's atoms differ, the largest is given. An NQR line leaves out the hyperfine field of that order, which would split it.", "The remaining notes are on the crystal's structure and ground state.", "r²SCAN puts the magnetic metals Cr, Fe and Co too low in energy beside many of their compounds, so one that has been made can seem unstable, most of all where that element is among its competing phases.", "r²SCAN can give a metal moments that are too large, or that the real one lacks, and can choose the wrong order."], "caution": "Some of these results are doubtful; see the notes after them.", "values": {"sites": {"Cr": {"Vzz_1e21_V_per_m2": 0.38, "asymmetry": 0.0, "isotope": "53Cr", "quadrupole_coupling_size_MHz": 1.38, "highest_NQR_line_MHz": 0.69}, "Zn1": {"Vzz_1e21_V_per_m2": 3.46, "asymmetry": 0.18, "Vzz_axis": "at right angles to c", "isotope": "67Zn", "quadrupole_coupling_size_MHz": 10.2, "highest_NQR_line_MHz": 3.04}, "Zn2": {"Vzz_1e21_V_per_m2": -1.16, "asymmetry": 0.0, "Vzz_axis": "along c", "isotope": "67Zn", "quadrupole_coupling_size_MHz": 3.41, "highest_NQR_line_MHz": 1.02}, "Zn3": {"Vzz_1e21_V_per_m2": 3.8, "asymmetry": 0.0, "Vzz_axis": "along c", "isotope": "67Zn", "quadrupole_coupling_size_MHz": 11.2, "highest_NQR_line_MHz": 3.37}}}, "structure": {"cell": {"a": 3.905, "c": 14.954}, "sites": [["Cr", "4e", 0, 0, 0.1225], ["Zn", "4c", 0, 0.5, 0], ["Zn", "4d", 0, 0.5, 0.25], ["Zn", "4e", 0, 0, 0.3707]], "relaxed_in": "r²SCAN", "starting_structure": "a calculated one from the Alexandria database"}, "ground_state": {"method": "r²SCAN", "program": "dft", "energy_above_hull_meV_per_atom": 80, "magnetic_order": "antiferromagnetic"}, "notes_on_the_results": {"notes": ["At Cr, a coarser mesh of k-points may change the gradient by up to a quarter, or by 0.04 × 10²¹ V/m² where it is small.", "The remaining notes are on the crystal's structure and ground state.", "Another structure of this formula, one built by analogy with a form of MnZn₃, in space group P6_3/mmc, lies 15 meV per atom below the crystal."]}, "run_times": {"this_property": ["r²SCAN single point with electric field gradients, 2 runs (16 atoms, spin-polarised): 26 s (392 k-points) and 41 s (768 k-points) on 16 vCPUs (Intel Xeon)."]}}